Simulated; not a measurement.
{"formula": "Y3Ir2AuZn3", "space_group": "P-62m", "property": "Mössbauer parameters", "of": {"nucleus": "197Au"}, "method": {"name": "r²SCAN", "program": "dft", "known_error": "Those of linear gold(I) were 11 to 38% too small, and those of square-planar gold(III) up to 1.9 mm/s off, most of all where the measured one is near zero."}, "notes": ["Spin–orbit coupling is left out, which can move the gradients at and beside Ir and Au. In our tests it moved some heavy elements' by next to nothing, and Bi's in Bi₂Se₃ by over half.", "The line was fitted to shifts from −1.47 to +2.45 mm/s, so one outside that range may be further off."], "values": {"sites": {"Au": {"isomer_shift_mm_per_s": null, "quadrupole_splitting_mm_per_s": 1.32, "Vzz_1e21_V_per_m2": 12.5, "asymmetry": 0, "Vzz_axis": "along c"}}}, "structure": {"cell": {"a": 7.237, "c": 3.852}, "sites": [["Y", "3f", 0.4111, 0, 0], ["Ir", "2d", "1/3", "2/3", 0.5], ["Au", "1a", 0, 0, 0], ["Zn", "3g", 0.7369, 0, 0.5]], "relaxed_in": "r²SCAN", "starting_structure": "a calculated one from the Open Quantum Materials Database"}, "ground_state": {"method": "r²SCAN", "program": "dft", "energy_above_hull_meV_per_atom": 8, "magnetic_order": "none"}, "notes_on_the_results": {"notes": ["The parameters are for atoms at rest. Velocities are for the γ ray of 77.3 keV. The splitting has the sign of eQVzz, for the ground level's tabulated quadrupole moment Q of +547 mb (Stone, IAEA, INDC(NDS)-0833, 2021).", "At Au the isomer shift comes out as +5.80 mm/s.", "At Au, a coarser mesh of k-points changes the quadrupole splitting by 0.07 mm/s.", "By Löwdin's projections in the DFT code, Au's d orbitals hold 9.68 electrons, and dxy + dx²−y² − (dxz + dyz)/2 − dz² is −0.03, with z along the axis of Vzz. These counts move charge from anions to cations, so they compare only between sites with like neighbours, and to about 0.03 electron. A positive imbalance makes Vzz more positive, but uneven p orbitals, which aren't counted, often outweigh it.", "The isomer shift is against a source in Pt, from the density at the nucleus by a straight line that is fitted to the measured shifts of 12 sites. It misses those by nearly a fifth of their range, so the shift isn't given as a value."]}, "run_times": {"this_property": ["r²SCAN single point with electric field gradients (9 atoms, 3,024 k-points): 52 s on 4 vCPUs (Intel Xeon).", "r²SCAN single point with electric field gradients on a coarser k-mesh as a check (9 atoms, 1,377 k-points): 74 s on 4 vCPUs (Intel Xeon).", "r²SCAN single point (9 atoms, 637 k-points): 31 s on 4 vCPUs (AMD EPYC).", "Together these used 10 vCPU-minutes."]}}